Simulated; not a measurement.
{"formula": "BaGaAlTe4", "space_group": "P4/nbm", "property": "self-trapping of a carrier as a small polaron", "of": {"carrier": "hole"}, "method": {"name": "r²SCAN+rVV10 supercell at one k-point, searched from several distortions in PBEsol, with the carrier's self-interaction avoided by taking its energy from an orbital of the distorted, neutral cell and its forces from a run with a twentieth of it, and corrected for the cell's size", "program": "VASP 6.6.1, with our DFT code for the permittivities, and pydefect 0.10.1 for the correction", "known_error": "In 34 cases in oxides and halides, of which only three were free holes, it agreed with measurement on whether a carrier traps itself."}, "notes": ["A starting distortion around a single atom was calculated for Te, and for no other element.", "The values leave out spin–orbit coupling.", "The remaining notes are on the crystal's structure and ground state.", "The gap in r²SCAN+rVV10 is typically 20 to 30% too narrow, by our tests.", "With spin–orbit coupling a gap in r²SCAN+rVV10 is usually too narrow, so it needn't be nearer the real one than the gap without."], "structure": {"origin_choice": 2, "cell": {"a": 8.511, "c": 6.724}, "sites": [["Ba", "2a", 0.25, 0.25, 0], ["Ga", "2c", 0.75, 0.25, 0], ["Al", "2d", 0.75, 0.25, 0.5], ["Te", "8m", 0.0812, 0.9188, 0.2525]], "relaxed_in": "r²SCAN+rVV10", "starting_structure": "a calculated one, made by putting other elements into a structure from the Materials Project or the Crystallography Open Database and relaxing it with the learned potential PET-OMat"}, "values": {"trapping_energy_eV": 0.0}, "ground_state": {"method": "r²SCAN+rVV10", "program": "our DFT code", "energy_above_hull_meV_per_atom": 0, "magnetic_order": "none"}, "notes_on_the_results": {"notes": ["The supercell has 56 atoms, and its images lie 13.4 Å apart. In that cell, at one mean-value k-point, away from Γ, VASP relaxed four starting distortions with PBEsol, and then with r²SCAN+rVV10 the lowest that stayed localised and the likeliest that didn't. In r²SCAN+rVV10, at that k-point, the undistorted cell's highest filled orbital is 91% on Te and 6% on Ga, counting only what lies within spheres about the atoms.", "No self-trapped hole was found. Held on and around one Te (one with 1 Al, 2 Ba and 1 Ga neighbours), it costs 0.11 eV more than a free hole at the valence-band top, and is on the verge of spreading out. So the trapping energy is given as 0. A large polaron, wider than the cell, isn't ruled out."]}, "run_times": {"this_property": ["Our DFT code, r²SCAN single point, 2 runs (14 atoms): 13 s (24 k-points) and 21 s (72 k-points) on 4 vCPUs (AMD EPYC).", "Our DFT code, r²SCAN single point with band energies (14 atoms, 24 k-points, bands at 34 k-points): 16 s on 16 vCPUs (AMD EPYC).", "Our DFT code, r²SCAN single point with band energies, 2 runs (14 atoms, 24 k-points): 19 s (bands at 11 k-points) and 19 s (bands at 8 k-points) on 4 vCPUs (AMD EPYC).", "Our DFT code, r²SCAN DFPT Γ-point phonons, permittivity and Born charges with their ground state (14 atoms, 54 k-points, further k-points of its own for the field's response): 78 s on 16 vCPUs (AMD EPYC).", "pydefect, finite-size charge corrections, 2 runs: 2 to 3 s each on 4 vCPUs."]}}